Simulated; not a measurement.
{"formula": "Ca3Cd2In", "space_group": "Cmmm", "property": "relaxed structure and formation energy", "method": {"name": "r²SCAN", "program": "dft", "known_error": "On alloys and other crystals with few anions or none in our tests, it missed measured formation enthalpies by 0.05 eV per atom and volumes by 1.5% on average. Its competing phases and elements may have used any of our builds. Put on one zero, their energies agreed within 0.13 meV per atom in nine of ten, but about one magnetic run in fifty ended in another state."}, "notes": ["A learned potential took the relaxation's first steps, and DFT finished it. No distortion of lower symmetry was looked for, except any that an order of spins or orbitals brings, so the crystal may be unstable against one.", "The hull is built from a list of measured and predicted phases of these elements, in the same method. Most of those were relaxed by a learned potential and then loosely by DFT, which in a few left the potential's cell as it was.", "The states at the Fermi level are averaged over about 0.1 eV.", "A label such as Ca1 counts that element's sites, in the structure's order.", "The formation energy is relative to fcc Ca, hcp Cd and tetragonal In.", "Our list of phases has no other structure of this formula, so none was compared."], "values": {"formation_energy_eV_per_atom": -0.452, "energy_above_hull_meV_per_atom": 4, "cohesive_energy_eV_per_atom": 2.25, "band_gap_eV": 0.0, "states_at_fermi_level_per_eV_per_atom": 0.54, "unenhanced_sommerfeld_coefficient_mJ_per_K2_per_mol_of_atoms": 1.27, "density_g_per_cm3": 4.55, "volume_Å3_per_atom": 27.95, "magnetic_order": "none", "dimensions_of_bonding": 3, "is_polar": false, "nearest_neighbours_Å": {"Ca–Cd": 3.3, "Ca–In": 3.31}, "neighbours": {"Ca1": "4 Cd at 3.30 Å, 4 In at 3.31 Å and 6 Ca (4 at 3.83 and 2 at 3.84 Å)", "Ca2": "6 Cd at 3.31 Å, 2 In at 3.32 Å and 6 Ca (2 at 3.80, 2 at 3.83 and 2 at 3.84 Å)", "Cd": "8 Ca (2 at 3.30 and 6 at 3.31 Å)", "In": "8 Ca (4 at 3.31 and 4 at 3.32 Å)"}, "shortest_distances_of_other_pairs_Å": {"Cd–In": 3.81, "Cd–Cd": 3.84, "In–In": 3.84}, "lowest_mixture_of_other_formulas": [{"formula": "Ca4Cd3In", "space_group": "I4/mmm", "share_of_atoms": 0.667, "formation_energy_eV_per_atom": -0.436, "structure_is_from": "Alexandria"}, {"formula": "Ca2CdIn", "space_group": "Fm-3m", "share_of_atoms": 0.333, "formation_energy_eV_per_atom": -0.497, "structure_is_from": "the Materials Project"}], "energy_above_that_mixture_meV_per_atom": 4}, "structure": {"cell": {"a": 5.395, "b": 16.205, "c": 3.837}, "sites": [["Ca", "2a", 0, 0, 0], ["Ca", "4i", 0, 0.3325, 0], ["Cd", "4j", 0, 0.1657, 0.5], ["In", "2c", 0.5, 0, 0.5]], "relaxed_in": "r²SCAN", "before_relaxation": {"source": "a calculated one from the Alexandria database", "space_group": "Cmmm", "cell": {"a": 5.364, "b": 16.04, "c": 3.964}, "sites": [["Ca", "2a", 0, 0, 0], ["Ca", "4i", 0, 0.333, 0], ["Cd", "4j", 0, 0.1648, 0.5], ["In", "2c", 0.5, 0, 0.5]]}}, "notes_on_the_results": {"notes": ["The relaxed crystal is itself among the listed phases, one from Alexandria.", "No lower state came from starting with parallel or opposed spins. The first, coarse run had moments, which died in the relaxation."]}, "run_times": {"relaxation_and_ground_state": ["The learned potential PET-MAD, first guess at the structure, which DFT may not use (6 atoms): 13 s on 4 vCPUs (AMD EPYC).", "r²SCAN single point, 10 runs: from 9 s (6 atoms, 224 k-points, light settings) to 28 s (6 atoms, 224 k-points, spin-polarised, light settings) on 4 vCPUs (Intel Xeon), summing to 3.0 min.", "r²SCAN single point, 3 runs (12 atoms, 120 k-points, spin-polarised, light settings): 8 to 16 s each on 16 vCPUs (Intel Xeon), summing to 32 s.", "r²SCAN relaxation, 3 runs (6 atoms, 5 steps): from 7 s (240 k-points, spin-polarised) to 20 s (486 k-points) on 16 vCPUs, summing to 39 s.", "r²SCAN single point with band energies (6 atoms, 280 k-points, bands at 220 k-points): 9 s on 16 vCPUs (Intel Xeon).", "Together these used 34 vCPU-minutes."]}}